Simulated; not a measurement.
{"material": "amorphous Si₇₇B₁₈H₅ at 2.435 g/cm³", "nominal_atomic_percent": {"B": 18.0, "H": 5.0, "Si": 77.0}, "how_its_cells_were_made": "Learned potentials (NEPs) cooled 6 melts of about 104 atoms (starting temperature 2300 to 2600 K) at 5 to 22 K/ps, at the stated density. Of several coolings of each, the amorphous one of lowest energy was annealed by the learned potential PET-MAD. The amorphous ones were 6 from NEP89. VASP, in r²SCAN+rVV10 without spin, then relaxed each glass's atoms at 0 K. Springs hindered gas molecules from forming while it was hot. The density is an input. So fast a quench leaves far more dangling bonds than a real film has, and the composition may really crystallise or unmix.", "cells": 6, "density": {"method": "It's an input.", "g_per_cm3": 2.43}, "pressure": {"method": "The static pressure at that density, in r²SCAN+rVV10 by our DFT code.", "known_error": "It was within 1.5 GPa of VASP's in 19 films. It depends on the quench, and isn't a prediction of a deposited film's stress.", "gpa": 1.8}, "thermal_conductivity": {"method": "Calculated by the harmonic theory of Allen and Feldman, in r²SCAN+rVV10 without spin, by our plane-wave PAW DFT code. That relaxed each cell's atoms again at its volume, to 0.003 eV/Å, and found its force constants by perturbation theory, at 500 eV and the k-point (¼, ¼, ¼). They were interpolated to 4×4×4 wavevectors. The long-ranged forces of the Born charges are left out in every cell, where the filled and empty levels at that k-point, which may be a defect's, lie within 0.5 eV, and the levels there are smeared by 0.05 eV. A mode's diffusivity sums its couplings to the others by the heat flux, and we gave that sum's delta function a Gaussian's standard deviation of 1.1 to 1.2 meV, which is four spacings of the lower half of the modes. The modes have Bose–Einstein statistics, and the structure is frozen at every temperature. Anharmonicity, the long free paths of sound waves, any electrons' heat and a film's interfaces are left out.", "known_error": "It failed its check, and can read far too low. For 17 films of silicon nitride, silicon and carbon at room temperature, it gave a median 0.7 of the measured value, and 0.4 to 1.0 for eight in ten. It told them apart no better than one constant does. Hydrogenated silicon came out at a third of the measured value, and a bulk diamond-like carbon at under a tenth. Three carbon films read 0.8 to 1.5 at room temperature, and 0.4 to 0.9 at 100 K.", "numerical_tests": "In tests on ten networks' cells, more k-points moved the value at 300 K by 1% or less, and the Born charges' forces by up to 3%. Twice the atoms raised silicon's by 11%. VASP's force constants, with our own sum, agreed within about 1% in one cell.", "cautions": ["Some of these results are doubtful; see the notes after them."], "at_300_k_w_per_m_k": 0.732, "its_standard_error_over_the_cells": 0.007, "by_cell_at_300_k_w_per_m_k": {"1": 0.737, "2": 0.752, "3": 0.709, "4": 0.719, "5": 0.725, "6": 0.751}, "thermal_diffusivity_at_300_k_mm2_per_s": 0.383, "by_temperature_w_per_m_k": {"100 K": 0.434, "150 K": 0.574, "200 K": 0.654, "250 K": 0.702, "300 K": 0.732, "400 K": 0.766, "500 K": 0.783, "600 K": 0.792}, "notes_on_the_results": {"cautions": ["In every cell, halving or doubling the Gaussian changes the value at 100 K by 12 to 17%."]}}, "minimum_thermal_conductivity": {"method": "Cahill and Pohl's formula, for comparison, with the speeds of sound from Voigt's averages of VASP's r²SCAN+rVV10 elastic constants. For those a learned potential proposed how the ions follow a strain.", "known_error": "For 17 films, the value at 300 K was a median 0.75 of the measured one, and 0.55 to 1.5 for eight in ten. It told them apart no better than one constant does.", "longitudinal_and_transverse_speeds_km_per_s": [8.12, 4.59], "at_300_k_w_per_m_k": 1.2, "at_high_temperature_w_per_m_k": 1.5}, "thermodynamics": {"method": "Our harmonic sums over the same r²SCAN+rVV10 modes of our DFT code, at constant volume.", "known_error": "They weren't checked against measurements. They leave out anharmonicity, expansion, the glass transition and the configurational entropy.", "heat_capacity_j_per_g_k": {"100 K": 0.302, "150 K": 0.478, "200 K": 0.614, "250 K": 0.714, "300 K": 0.785, "400 K": 0.876, "500 K": 0.928, "600 K": 0.96}, "vibrational_entropy_at_300_k_j_per_k_and_mole_of_atoms": 18.2, "zero_point_energy_mev_per_atom": 74.7}, "vibrations": {"method": "Our sums over the same harmonic r²SCAN+rVV10 modes and Allen–Feldman diffusivities of our DFT code, with the cells pooled. A participation ratio is 1 where all atoms share a mode's energy equally.", "known_error": "They weren't checked against measurements. In four cells of various glasses, VASP's wavenumbers agreed within about 5 cm⁻¹ (root mean square). So small a cell describes the lowest band poorly, and overstates a localised mode's participation ratio.", "columns": ["per cent of the modes", "their mean diffusivity in mm²/s", "per cent of the conductivity at 300 K", "their mean participation ratio at Γ"], "by_wavenumber_per_cm": {"0 to 100": [4.1, 1.296, 18.6, 0.35], "100 to 200": [23.0, 0.538, 41.5, 0.48], "200 to 300": [12.8, 0.49, 19.6, 0.42], "300 to 400": [15.5, 0.292, 12.7, 0.41], "400 to 500": [21.0, 0.13, 6.7, 0.32], "500 to 600": [8.9, 0.041, 0.8, 0.14], "600 to 700": [5.2, 0.015, 0.1, 0.05], "700 to 800": [4.0, 0.009, 0.0, 0.04], "800 to 900": [2.4, 0.004, 0.0, 0.03], "900 to 1000": [1.1, 0.002, 0.0, 0.03], "1000 to 1100": [0.2, 0.0, 0.0, 0.02], "1100 to 1200": [0.1, 0.0, 0.0, 0.01], "1600 to 1700": [0.1, 0.0, 0.0, 0.01], "1800 to 1900": [0.1, 0.0, 0.0, 0.01], "1900 to 2000": [0.2, 0.0, 0.0, 0.01], "2000 to 2100": [0.3, 0.0, 0.0, 0.01], "2200 to 2300": [0.1, 0.0, 0.0, 0.01], "2300 to 2400": [0.4, 0.0, 0.0, 0.01], "2400 to 2500": [0.5, 0.0, 0.0, 0.01], "2500 to 2600": [0.2, 0.0, 0.0, 0.01]}}, "run_times": ["r²SCAN+rVV10 relaxation, perturbation theory and Allen–Feldman sums in our DFT code, 6 runs (104 to 105 atoms): 403 to 687 s each on 16 vCPUs (AMD EPYC)."]}